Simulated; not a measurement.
{"material": "amorphous SiO₂/largely crystalline HfO₂ with an oxide layer of 50% Gd and 50% Tm", "family": "dipole layers between amorphous silica and largely crystalline hafnia", "design": {"dopant": "Tm", "codopant": "Gd", "share": 50}, "added_cations_1e14_per_cm2": {"Gd": 3.63, "Tm": 3.63}, "method": "Learned potentials made this structure. NEP89 quenched the two films, and PET-MAD relaxed them, and then, with every mass set to 25 u, melted the middle of the stack at 5000 K, held it at 3200 K for 4.5 ps, cooled it to 1400 K in 9 ps and then to 100 K, and relaxed it. r²SCAN in VASP at 420 eV (PAW, Γ point, dipole correction) then relaxed it for up to 12 steps, towards 0.12 eV/Å. Atoms tagged 0 stayed where the potentials put them, and those tagged 2 moved as one body. A threshold shift is the vacuum step of a blank, which is the same stack with a layer of HfO₂, less this stack's. The learned potential is poor for open 4f shells, so it melted Y in place of Gd, and only the DFT relaxation tells the two apart. There Gd is trivalent, with its 4f electrons held in the core, so their levels are left out of the gap. The learned potential is poor for open 4f shells, so it melted Lu in place of Tm, and only the DFT relaxation tells the two apart. There Tm is trivalent, with its 4f electrons held in the core, so their levels are left out of the gap. Our DFT code has no PAW file of Eu, Gd or Yb with 4f in the core, so VASP calculated these cells. The undoped ones are our DFT code's.", "check_against_measurements": "This method missed its check: for six elements, differences between mean shifts were 0.32 V off, where 0.25 was allowed and predicting no change gives 0.44. That supports a large change's direction, and not its size. The other quantities are unchecked. Measured with Gd alone, in other stacks: about −0.35 V from a cap of unknown dose, though +0.11 V without the gate's silicon overlayer (Caraveo-Frescas et al., Applied Physics Letters, 2012). No measured shift was compared for Tm.", "limits": "There is no silicon channel, gate metal or fixed charge, and the layer was put at the interface by hand. The potentials have no explicit long-range electrostatics. PET-MAD's energies favour large dipoles more than r²SCAN's do, so it probably exaggerates differences between layers. The slab's free faces can set its gap. The melt's height is fixed by an assumed volume for each oxide, which the added thickness mostly repeats.", "note": "This is one small glass. Its step scatters from glass to glass by 0.6 to 1.2 V, depending on the layer, so only the mean of many is a prediction. A state's shares are of its weight inside VASP's PAW spheres, and another division would give other shares.", "caution": "Some of these results are doubtful; see the notes after them.", "zero_of_the_shifts": "The blank only adds HfO₂ to HfO₂, which should shift nothing, yet its vacuum step lies 0.26 ± 0.05 V from that of the stack with no layer, for an unknown cause. So the zero of these shifts is unsure by about that much, and those from the blank were mostly more negative than the measured ones.", "threshold_shift_of_all_cells_V": {"mean": -0.281, "standard_error": 0.082, "cells": 128, "mean_from_the_stack_with_no_layer": -0.016}, "r2SCAN": {"vacuum_step_hafnia_less_silica_eV": -1.186, "slab_gap_eV": 4.161, "highest_filled_state_shares": {"O": 0.95, "Si": 0.0, "Hf": 0.05, "Tm": 0.0, "Gd": 0.0}, "lowest_empty_state_shares": {"O": 0.15, "Si": 0.01, "Hf": 0.73, "Tm": 0.05, "Gd": 0.07}, "threshold_shift_V": -0.276, "largest_force_left_eV_per_angstrom": 0.234, "dopants": {"Gd": {"effective_coordination_number": 5.67, "oxygen_bond_angstrom": 2.324, "share_of_its_oxygens_on_Si": 0.48, "share_of_its_oxygens_on_Hf": 0.52}, "Tm": {"effective_coordination_number": 4.68, "oxygen_bond_angstrom": 2.187, "share_of_its_oxygens_on_Si": 0.47, "share_of_its_oxygens_on_Hf": 0.42}}, "Si_O_Si_bridges": 39, "oxygens_on_one_Si": 18, "O_O_bonds": 0}, "structure_from_the_learned_potentials": {"cell_angstrom": [10.5, 10.5, 29.0], "elements": "O Si O O O O O O O O O O O Si Si Si O O Si Si O O O O Si Si O Si Si O Si O Si O O O O Si O Si Si O O O Si O O O O O Si O O O O O O O Si O Si O Si O O Si Si Si Si O O O Hf O O Hf Hf O O O O O O O O O O O O Hf O O O Hf O Hf O O O O O O Hf O Hf O O Hf Hf Hf O O Hf O O O Hf Hf O O O O Hf O Hf Hf O Hf O Hf O Hf O O Hf Hf O O O Hf O O O Hf O O Tm O Tm O Gd O O O O O O O Tm O Gd Tm Gd Gd", "tags": "01100111000100001100110111110001100100111000001010010110000111100011001111121122222111212221111211212221112211212222112211212122112221122211121211111111111111111111", "positions_angstrom": [[9.02, 7.674, 6.035], [8.851, 7.191, 11.881], [1.085, 6.634, 10.833], [6.569, 7.898, 8.645], [5.704, 0.952, 7.686], [4.027, 10.371, 12.319], [4.464, 2.527, 15.452], [2.249, 1.881, 9.705], [7.184, 9.766, 6.097], [5.627, 4.313, 5.469], [6.888, 3.154, 7.354], [2.666, 4.375, 14.888], [9.786, 10.264, 5.994], [10.114, 6.482, 6.373], [3.222, 9.884, 6.315], [6.782, 3.162, 5.725], [7.588, 7.54, 12.784], [0.498, 1.921, 14.504], [4.653, 4.762, 6.734], [9.652, 3.538, 6.009], [3.553, 6.742, 10.557], [8.254, 5.56, 18.697], [3.261, 10.345, 7.867], [5.708, 2.726, 9.742], [8.001, 2.03, 13.036], [2.259, 6.217, 9.763], [8.666, 7.627, 10.326], [1.117, 7.325, 12.31], [9.175, 4.836, 8.631], [6.327, 1.685, 5.235], [5.993, 0.391, 6.163], [7.151, 9.756, 10.406], [0.163, 1.829, 18.346], [0.166, 2.249, 5.868], [3.303, 5.57, 6.31], [9.393, 5.628, 12.109], [5.41, 5.811, 7.7], [2.508, 6.942, 6.727], [2.215, 9.846, 10.153], [4.814, 6.543, 11.529], [7.806, 8.721, 9.394], [2.224, 7.022, 8.32], [3.272, 8.268, 6.235], [9.987, 6.098, 7.965], [8.67, 9.215, 6.525], [1.891, 0.118, 5.694], [5.9, 5.986, 10.434], [4.352, 3.371, 7.571], [2.234, 8.515, 12.335], [10.084, 5.055, 5.563], [0.534, 0.724, 6.397], [9.791, 4.247, 9.953], [1.067, 7.062, 6.016], [10.164, 8.073, 12.471], [4.947, 5.356, 12.628], [8.748, 9.251, 8.147], [8.274, 3.358, 5.154], [9.363, 3.619, 7.593], [5.638, 2.512, 8.16], [3.32, 2.998, 11.817], [2.565, 10.042, 11.721], [1.507, 6.388, 13.575], [9.848, 4.162, 11.534], [4.597, 10.316, 5.595], [0.81, 0.624, 8.027], [6.348, 6.304, 8.9], [2.154, 3.204, 10.676], [1.511, 5.547, 15.007], [2.168, 0.381, 8.916], [7.698, 5.417, 8.895], [0.852, 3.513, 11.701], [2.324, 4.571, 9.748], [9.934, 3.018, 15.811], [6.79, 0.73, 19.535], [2.677, 3.716, 17.773], [2.023, 0.805, 23.414], [2.124, 10.052, 19.657], [2.557, 6.302, 18.973], [3.772, 7.204, 23.845], [3.772, 10.011, 23.786], [7.271, 10.012, 23.794], [7.274, 1.954, 23.844], [3.772, 4.761, 23.791], [3.245, 0.314, 15.209], [7.211, 3.345, 20.172], [4.91, 5.837, 17.603], [9.012, 4.808, 21.838], [5.518, 3.029, 17.666], [9.021, 7.529, 22.03], [9.021, 0.807, 23.416], [5.521, 10.056, 21.832], [0.095, 4.767, 15.188], [7.992, 3.716, 16.728], [5.519, 9.607, 19.611], [3.728, 8.825, 20.184], [2.022, 6.056, 23.418], [5.956, 4.752, 15.452], [1.88, 6.449, 16.317], [9.011, 10.056, 21.832], [9.372, 1.635, 19.327], [7.27, 4.763, 23.799], [5.521, 4.807, 21.837], [5.523, 0.806, 23.418], [7.272, 8.772, 20.207], [6.557, 2.709, 15.664], [4.219, 0.747, 19.121], [3.772, 1.952, 23.844], [0.273, 3.392, 22.318], [7.255, 9.317, 16.203], [6.921, 5.535, 17.217], [2.02, 4.803, 21.836], [6.512, 0.791, 16.289], [3.774, 8.641, 22.315], [2.023, 2.277, 22.026], [5.522, 7.528, 22.033], [2.02, 10.052, 21.831], [3.369, 7.36, 17.449], [8.992, 3.969, 19.503], [0.27, 10.011, 23.784], [0.273, 7.204, 23.844], [0.221, 9.418, 19.867], [2.299, 9.126, 17.809], [0.273, 8.64, 22.314], [8.614, 9.402, 17.875], [7.272, 3.397, 22.321], [8.691, 10.182, 19.689], [7.274, 7.205, 23.846], [3.773, 3.392, 22.318], [0.379, 3.871, 20.221], [5.513, 2.389, 19.567], [0.274, 1.952, 23.843], [9.021, 6.058, 23.421], [5.525, 2.279, 22.032], [10.38, 3.381, 17.837], [3.996, 4.238, 16.473], [5.523, 6.057, 23.422], [9.022, 2.28, 22.03], [0.271, 4.762, 23.789], [8.98, 9.617, 15.293], [2.245, 4.488, 19.565], [3.864, 3.441, 20.207], [2.022, 7.526, 22.028], [6.106, 9.134, 14.547], [7.272, 8.646, 22.318], [7.246, 7.175, 16.206], [1.537, 0.512, 12.5], [3.207, 8.958, 14.327], [5.305, 9.127, 17.644], [10.296, 10.348, 13.724], [1.125, 9.128, 14.885], [0.142, 9.332, 16.783], [8.747, 3.113, 12.095], [10.45, 1.074, 16.922], [8.342, 2.422, 14.603], [4.996, 7.867, 12.411], [4.106, 7.46, 15.501], [6.383, 2.291, 13.067], [1.536, 1.365, 19.025], [5.353, 3.48, 11.608], [8.357, 0.5, 12.767], [5.949, 6.858, 14.298], [4.426, 0.647, 16.874], [6.32, 9.705, 12.377], [2.61, 2.04, 13.931]]}, "structure_after_r2SCAN": {"cell_angstrom": [10.5, 10.5, 29.0], "elements": "O Si O O O O O O O O O O O Si Si Si O O Si Si O O O O Si Si O Si Si O Si O Si O O O O Si O Si Si O O O Si O O O O O Si O O O O O O O Si O Si O Si O O Si Si Si Si O O O Hf O O Hf Hf O O O O O O O O O O O O Hf O O O Hf O Hf O O O O O O Hf O Hf O O Hf Hf Hf O O Hf O O O Hf Hf O O O O Hf O Hf Hf O Hf O Hf O Hf O O Hf Hf O O O Hf O O O Hf O O Tm O Tm O Gd O O O O O O O Tm O Gd Tm Gd Gd", "tags": "01100111000100001100110111110001100100111000001010010110000111100011001111121122222111212221111211212221112211212222112211212122112221122211121211111111111111111111", "positions_angstrom": [[9.02, 7.674, 6.035], [8.912, 7.244, 11.866], [1.125, 6.673, 10.824], [6.569, 7.898, 8.645], [5.704, 0.952, 7.686], [4.072, 10.445, 12.268], [4.604, 2.628, 15.324], [2.268, 1.888, 9.689], [7.184, 9.766, 6.097], [5.627, 4.313, 5.469], [6.888, 3.154, 7.354], [2.753, 4.488, 14.851], [9.786, 10.264, 5.994], [10.114, 6.482, 6.373], [3.222, 9.884, 6.315], [6.782, 3.162, 5.725], [7.663, 7.612, 12.772], [0.56, 1.994, 14.392], [4.653, 4.762, 6.734], [9.652, 3.538, 6.009], [3.583, 6.762, 10.529], [8.434, 5.68, 18.58], [3.261, 10.345, 7.867], [5.734, 2.733, 9.731], [8.059, 2.115, 12.981], [2.28, 6.233, 9.753], [8.691, 7.635, 10.304], [1.177, 7.387, 12.289], [9.175, 4.836, 8.631], [6.327, 1.685, 5.235], [5.993, 0.391, 6.163], [7.186, 9.784, 10.379], [0.32, 1.861, 18.196], [0.166, 2.249, 5.868], [3.303, 5.57, 6.31], [9.454, 5.683, 12.106], [5.41, 5.811, 7.7], [2.508, 6.942, 6.727], [2.228, 9.839, 10.134], [4.826, 6.595, 11.52], [7.816, 8.723, 9.388], [2.224, 7.022, 8.32], [3.272, 8.268, 6.235], [9.987, 6.098, 7.965], [8.67, 9.215, 6.525], [1.891, 0.118, 5.694], [5.898, 5.952, 10.437], [4.352, 3.371, 7.571], [2.308, 8.561, 12.314], [10.084, 5.055, 5.563], [0.534, 0.724, 6.397], [9.859, 4.308, 9.938], [1.067, 7.062, 6.016], [10.226, 8.144, 12.422], [4.949, 5.43, 12.646], [8.748, 9.251, 8.147], [8.274, 3.358, 5.154], [9.363, 3.619, 7.593], [5.638, 2.512, 8.16], [3.402, 3.068, 11.738], [2.614, 10.082, 11.683], [1.556, 6.447, 13.542], [9.916, 4.223, 11.516], [4.597, 10.316, 5.595], [0.81, 0.624, 8.027], [6.348, 6.304, 8.9], [2.2, 3.231, 10.638], [1.561, 5.619, 14.976], [2.168, 0.381, 8.916], [7.698, 5.417, 8.895], [0.914, 3.555, 11.682], [2.342, 4.591, 9.704], [10.041, 3.038, 15.708], [6.919, 0.79, 19.407], [2.821, 3.758, 17.613], [2.158, 0.839, 23.216], [2.298, 10.13, 19.487], [2.612, 6.292, 18.858], [3.908, 7.238, 23.648], [3.907, 10.045, 23.588], [7.406, 10.047, 23.596], [7.409, 1.988, 23.646], [3.908, 4.796, 23.594], [3.348, 0.39, 15.14], [7.339, 3.408, 19.973], [5.029, 5.892, 17.546], [9.148, 4.842, 21.64], [5.585, 3.014, 17.558], [9.157, 7.564, 21.832], [9.157, 0.842, 23.218], [5.656, 10.09, 21.635], [0.163, 4.8, 15.117], [8.114, 3.71, 16.812], [5.662, 9.654, 19.465], [3.871, 8.834, 19.993], [2.158, 6.09, 23.22], [6.139, 4.808, 15.435], [1.835, 6.58, 16.272], [9.147, 10.091, 21.634], [9.497, 1.692, 19.14], [7.406, 4.798, 23.602], [5.657, 4.842, 21.639], [5.659, 0.84, 23.22], [7.408, 8.826, 20.038], [6.682, 2.78, 15.65], [4.33, 0.777, 19.044], [3.908, 1.986, 23.646], [0.409, 3.426, 22.12], [7.327, 9.382, 16.116], [7.038, 5.627, 17.179], [2.156, 4.838, 21.638], [6.632, 0.856, 16.144], [3.91, 8.676, 22.117], [2.159, 2.311, 21.829], [5.658, 7.563, 21.835], [2.155, 10.086, 21.633], [3.408, 7.366, 17.396], [9.109, 4.0, 19.251], [0.406, 10.046, 23.586], [0.409, 7.238, 23.646], [0.359, 9.534, 19.591], [2.472, 9.183, 17.672], [0.408, 8.675, 22.116], [8.662, 9.491, 17.745], [7.408, 3.431, 22.123], [8.811, 10.27, 19.527], [7.409, 7.24, 23.649], [3.909, 3.427, 22.12], [0.471, 3.885, 20.042], [5.642, 2.425, 19.462], [0.41, 1.987, 23.645], [9.157, 6.092, 23.223], [5.66, 2.314, 21.834], [10.581, 3.418, 17.674], [4.141, 4.316, 16.356], [5.659, 6.091, 23.224], [9.158, 2.315, 21.832], [0.407, 4.796, 23.591], [9.052, 9.634, 15.188], [2.335, 4.467, 19.409], [3.982, 3.47, 20.04], [2.158, 7.56, 21.831], [6.089, 9.175, 14.522], [7.408, 8.68, 22.12], [7.351, 7.247, 16.157], [1.592, 0.575, 12.422], [3.332, 9.007, 14.292], [5.502, 9.257, 17.5], [10.37, 10.398, 13.661], [1.236, 9.209, 14.802], [0.222, 9.258, 16.721], [8.771, 3.192, 12.016], [10.6, 1.079, 16.793], [8.414, 2.578, 14.526], [5.056, 7.94, 12.347], [4.146, 7.416, 15.468], [6.439, 2.318, 12.989], [1.7, 1.445, 18.892], [5.447, 3.592, 11.561], [8.435, 0.588, 12.741], [6.048, 6.894, 14.251], [4.545, 0.75, 16.778], [6.343, 9.853, 12.356], [2.708, 2.115, 13.864]]}, "notes_on_the_results": {"known_limit": "Where our DFT code holds a lanthanide's 4f shell in the core, it uses pslibrary's PAW files with an added f projector. That projector was set by agreement with VASP, so a repeat in VASP isn't wholly independent. "}, "run_times": ["melt and quench of 2 cells with the learned potential PET-MAD, 64 runs (164 atoms): 3,252 to 5,712 s each on 4 vCPUs (AMD EPYC, Intel Xeon).", "r²SCAN relaxation in VASP, 128 runs (164 atoms): 1,380 to 11,804 s each on 16 vCPUs (AMD EPYC, Intel Xeon).", "HSE06 single point in VASP, 4 runs (164 atoms): 1,364 to 2,276 s each on 16 vCPUs (AMD EPYC)."]}